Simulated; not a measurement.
{"formula": "BiScSe3", "space_group": "R3m", "property": "Seebeck coefficient against doping and temperature", "of": {"carriers": "electrons"}, "method": {"name": "Boltzmann equation at a constant relaxation time, on r²SCAN's bands with spin–orbit coupling and without rVV10", "program": "The DFT code and BoltzTraP2 26.3.1", "known_error": "In our tests on 18 doped crystals with gaps under 1 eV in r²SCAN, it missed 76 measured coefficients by 24 μV/K in the median, and nine in ten by under 100. Our checks add no k-points between the lines that a note describes, so a value can occasionally be off by several times what they show, above all where many bands cross near an edge, as in a supercell."}, "notes": ["The undoped values hang on the gap, and the coefficient above all on the assumption that electrons and holes have the same relaxation time. At 300 K they hold only for a perfect crystal, since a real one's defects can outnumber so few carriers.", "Each mass is that of one parabolic band with as many electrons and the same conductivity or Seebeck coefficient. Those are of the electrons alone, and count the undoped crystal's own among them.", "The values without an axis are for grains of all orientations side by side.", "While one sign of carrier conducts, the coefficient depends on how the relaxation time changes with energy, and not on its length. The second set of values has scattering in proportion to the density of states, which in doped crystals missed measurements by more, nearly always falling short, and sometimes had the wrong sign.", "Doping only moves the Fermi level in the static crystal's bands, which is crude at 10²¹ per cm³. Phonon drag and polarons are left out, and whether the crystal can be so doped or so heated isn't calculated.", "The remaining notes are on the crystal's structure and ground state.", "Without spin–orbit coupling, the gap in r²SCAN+rVV10 of a compound of Pb, Bi or Po can be far wider than the real one, as it is in PbTe and Bi₂Te₃.", "With spin–orbit coupling a gap in r²SCAN+rVV10 is usually too narrow, so it needn't be nearer the real one than the gap without."], "caution": "Some of these results are doubtful; see the notes after them.", "values": {"net_doping_per_cm3": [1e+18, 1e+19, 1e+20, 1e+21], "seebeck_coefficient_microvolt_per_K": {"300 K": [-396, -203, -77, -11], "600 K": [-450, -303, -141, -32], "900 K": [-44, -317, -185, -57]}, "seebeck_coefficient_with_scattering_by_density_of_states_microvolt_per_K": {"300 K": [-365, -167, -18, 25], "600 K": [-394, -241, -79, 31], "900 K": [-60, -259, -123, 18]}, "seebeck_coefficient_by_axis_microvolt_per_K": {"a": {"300 K": [-402, -210, -85, -8], "600 K": [-475, -314, -149, -27], "900 K": [-138, -339, -190, -51]}, "c": {"300 K": [-372, -175, -4, -63], "600 K": [-312, -234, -48, -120], "900 K": [279, -143, -111, -148]}}, "conductivity_over_relaxation_time_1e18_per_ohm_m_s": {"300 K": [0.056, 0.54, 4.2, 24], "600 K": [0.049, 0.45, 3.9, 23], "900 K": [0.18, 0.43, 3.6, 22]}, "conductivity_over_relaxation_time_by_axis_1e18_per_ohm_m_s": {"a": {"300 K": [0.067, 0.65, 5.6, 34], "600 K": [0.063, 0.59, 5.4, 33], "900 K": [0.21, 0.57, 5.0, 31]}, "c": {"300 K": [0.034, 0.32, 1.3, 4.1], "600 K": [0.023, 0.19, 0.95, 4.3], "900 K": [0.12, 0.14, 0.75, 4.3]}}, "undoped_seebeck_coefficient_microvolt_per_K": {"300 K": null, "600 K": null, "900 K": 58}, "undoped_seebeck_coefficient_with_scattering_by_density_of_states_microvolt_per_K": {"300 K": null, "600 K": null, "900 K": 21}, "undoped_seebeck_coefficient_by_axis_microvolt_per_K": {"a": {"300 K": -185, "600 K": null, "900 K": -39}, "c": {"300 K": 463, "600 K": 364, "900 K": 333}}, "undoped_conductivity_over_relaxation_time_1e18_per_ohm_m_s": {"300 K": 4.4e-05, "600 K": 0.018, "900 K": 0.18}, "undoped_conductivity_over_relaxation_time_by_axis_1e18_per_ohm_m_s": {"a": {"300 K": 4.3e-05, "600 K": 0.019, "900 K": 0.2}, "c": {"300 K": 4.5e-05, "600 K": 0.016, "900 K": 0.14}}, "undoped_carriers_of_each_sign_per_cm3": {"300 K": 370000000000000.0, "600 K": 1.8e+17, "900 K": 2.1e+18}, "fermi_level_above_the_conduction_band_bottom_eV": {"300 K": [-0.07, 0.0, 0.13, 0.5], "600 K": [-0.18, -0.06, 0.1, 0.47], "900 K": [-0.25, -0.14, 0.07, 0.44]}, "conductivity_mass_in_electron_masses": {"300 K": [0.5, 0.52, 0.67, 1.2], "600 K": [0.61, 0.62, 0.72, 1.2], "900 K": [0.71, 0.71, 0.78, 1.3]}, "seebeck_mass_in_electron_masses": {"300 K": [0.47, 0.46, 0.57, 0.35], "600 K": [0.52, 0.52, 0.6, 0.54], "900 K": [0.57, 0.57, 0.61, 0.65]}, "highest_power_factor_over_relaxation_time_1e10_W_per_m_K2_s": {"300 K": 2.6, "600 K": 7.9, "900 K": 13}, "doping_at_that_power_factor_per_cm3": {"300 K": 2e+20, "600 K": 1e+20, "900 K": 2e+20}, "seebeck_coefficient_at_that_power_factor_microvolt_per_K": {"300 K": -61, "600 K": -122, "900 K": -149}, "with_a_coefficient_of_at_least_100_microvolt_per_K": {"highest_power_factor_over_relaxation_time_1e10_W_per_m_K2_s": {"300 K": 2.4}, "doping_at_that_power_factor_per_cm3": {"300 K": 2e+19}, "seebeck_coefficient_at_that_power_factor_microvolt_per_K": {"300 K": -151}}, "gap_of_these_bands_eV": 0.54}, "structure": {"cell": {"a": 3.987, "c": 28.801}, "sites": [["Sc", "3a", 0, 0, 0], ["Bi", "3a", 0, 0, 0.2025], ["Se", "3a", 0, 0, 0.3784], ["Se", "3a", 0, 0, 0.6088], ["Se", "3a", 0, 0, 0.8137]], "relaxed_in": "r²SCAN+rVV10", "starting_structure": "a guess, made by putting other elements into a structure that a learned potential had relaxed, and scaling its cell"}, "ground_state": {"method": "r²SCAN+rVV10", "program": "dft", "energy_above_hull_meV_per_atom": 42, "magnetic_order": "none"}, "notes_on_the_results": {"notes": ["The undoped crystal's own electrons and holes change the coefficient by 10 μV/K or more up to 10¹⁸ per cm³ at 600 K and up to 10¹⁹ at 900 K, and the second set's often at heavier doping and lower temperature too. Those values hang on the gap, and on giving electrons and holes the same relaxation time. r²SCAN usually makes a gap too narrow. HSE06 gives these bands a gap of 0.65 eV.", "The bands have a gap of 0.54 eV, against a gap of 1.47 eV without spin–orbit coupling.", "Within 0.3 eV of their bottom, the conduction bands have minima at a point near k = (0.03, 0.01, 1.49) (one valley, in one spin–orbit branch). Here k is in the reciprocal axes of the conventional cell. Valleys with a barrier of under 15 meV between them count as one. Where the coupling parts the spins, a valley that is named for a point may lie beside it. Where two bands cross, the interpolation can make the crossing look like a valley.", "The sums count the calculated bands' states within 1.2 eV of the band edges, with BoltzTraP2's limit on the Fermi function's argument (fd._FD_XMAX) set to 60. For the second set, our script finds the mean squared velocity at each energy in bins of 0.005 meV, on up to eight randomly shifted k-meshes.", "BoltzTraP2 interpolated the bands from 657 k-points that symmetry leaves distinct, and misses further points near the edges by about 1 meV. The crystal's lattice planes lie up to 9.6 Å apart, so each k-point near a band edge was put on a line of 16 across the zone, at right angles to those planes. As a check, the sums were repeated with lines of half as many, and with a Fourier series that is smoother from one line to the next, each time with other random shifts. That changes the given tables of Seebeck coefficients and conductivities by 5% or less, with a coefficient's size taken as at least 86 μV/K and at most 500. Any that it changes by over 5%, or doesn't give, is null, as is an axis's coefficient wherever its conductivity is. So is any mass or power factor that rests on one, or itself changes by over 10%, or whose best doping isn't settled.", "The highest power factor is sought among the dopings of 10¹⁷ to 10²¹ per cm³ that give the coefficient the carriers' own sign, and leave the Fermi level within 0.5 eV of the gap. At 300 K its coefficient is under 100 μV/K in size, so the carriers' own conduction of heat would leave a poor thermoelectric."]}, "run_times": {"this_property": ["r²SCAN single point, 2 runs (5 atoms): 7 s (100 k-points) and 12 s (392 k-points) on 4 vCPUs (AMD EPYC).", "r²SCAN single point with band energies, 2 runs (5 atoms, 100 k-points): 6 s (bands at 13 k-points) and 10 s (bands at 60 k-points) on 4 vCPUs (AMD EPYC).", "r²SCAN+SOC single point with band energies, 3 runs (5 atoms, 100 k-points): from 9 s (bands at 48 k-points) to 12 s (bands at 55 k-points) on 16 vCPUs (AMD EPYC), summing to 33 s.", "r²SCAN+SOC single point with band energies (5 atoms, 100 k-points, bands at 8 k-points): 14 s on 4 vCPUs (Intel Xeon).", "r²SCAN+SOC single point with band energies, 3 runs (5 atoms, 100 k-points): from 2.4 min (bands at 172 k-points) to 2.8 min (bands at 171 k-points) on 4 vCPUs (Intel Xeon), summing to 7.9 min.", "BoltzTraP2, band interpolation and Boltzmann transport, 3 runs (5 atoms, 8 bands): from 27 s to 51 s (both of those: 657 irreducible k-points) on 4 vCPUs (AMD EPYC), summing to 1.9 min.", "BoltzTraP2, band interpolation and search for valleys (5 atoms, 8 bands, 149 irreducible k-points): 15 s on 4 vCPUs (Intel Xeon).", "Together these used 52 vCPU-minutes."]}}